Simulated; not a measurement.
{"material": "Pm-3m NdZn(111) on P-3m1 Ta₂C(0001)", "family": "joints between two conductors", "design": {"substrate": "Ta2C", "film": "NdZn", "fit": 1}, "method": "One abrupt interface between two stoichiometric slabs in vacuum, at 0 K, with the film strained to the substrate. Indices are on the axes of each space group's standard setting. Each crystal was relaxed beforehand in r²SCAN+rVV10 in VASP. The learned potential PET-MAD ranked its faces and endings, and with D3 chose the arrangement, and but for magnetic metals and some other magnets set the film's thinning and inner displacements and each slab's far face, which DFT holds as they are. r²SCAN+rVV10 in our DFT code (PAW, 480 eV, dipole correction) relaxed up to 6 Å on each side of the interface, and the same atoms of each slab alone, for up to three pairs of endings. The values are those of the pair with the highest work of separation less the cost of its two cuts, which is the potential's less what the bare slabs gain in DFT.", "check_against_measurements": {"summary": "The works were compared with published values for 30 pairs. The 6 pairs of solid elements, whose values rest on estimated surface energies, were 0.27 J/m² off (root mean square), but the 24 of a metal on a carbide, nitride or boride, mostly measured as liquid drops and then raised by 28% (the median by which the solid metals' calculated surface energies exceed their liquids' measured surface tensions), were 1.3 J/m² too high on average, and their differences hardly beat predicting none (1.15 against 1.26 J/m²). The work functions of 41 faces, nearly all of elements, were 0.31 eV off, and 0.11 eV too low on average. Works between other compounds, and the distance, are unchecked. About a fifth of the library was added after this comparison: most of its magnets, ordered alloys and semimetals, every crystal of over 24 atoms, and those with Pr, Nd or a noble gas.", "properties": {"work of separation": {"bar": "missed, with an error in a change of 1.18 J/m², against a bar of 0.45 and 1.44 for predicting no change", "least_change_taken_as_resolved": "1.45 J/m²"}, "contact potential": {"bar": "missed, with an error in a change of 0.41 eV, against a bar of 0.30 and 0.82 for predicting no change", "least_change_taken_as_resolved": "0.45 eV"}}}, "warnings": ["The 4f electrons of Nd are held in the core, as for a trivalent atom, by pslibrary's PAW files with an added f projector that was set by agreement with VASP.", "Nothing tests how far the two crystals would react in time, or whether this interface could be grown. Other faces, endings or oxygen contents can give very different values."], "caution": "Some of these results are doubtful; see the notes after them.", "substrate": {"formula": "Ta2C", "space_group": "P-3m1", "lattice_lengths_A": [3.103, 3.103, 4.935], "face": "(0001)", "cells_in_the_ending": 1, "outer_planes_before_relaxing": "Ta, C at 1.3 Å, Ta at 2.5 Å", "on_the_relaxed_bare_face": "each element's outermost atom lies at a depth of 0.0 Å for Ta and 1.2 Å for C", "bare_work_function_eV": 5.05}, "film": {"formula": "NdZn", "space_group": "Pm-3m", "lattice_lengths_A": [3.652, 3.652, 3.652], "face": "(111)", "cells_in_the_ending": 1, "outer_planes_before_relaxing": "Zn, Nd at 1.1 Å, Zn at 2.1 Å", "on_the_relaxed_bare_face": "each element's outermost atom lies at a depth of 0.0 Å for Zn and 0.8 Å for Nd", "note": "The lattice lengths are the unstrained crystal's, and the bare levels the strained film's.", "bare_work_function_eV": 3.55}, "fit": "1 cell of NdZn(111) on 3 of Ta₂C(0001), with [1-10] along [1-100], in 25.0 Å² and 39 atoms; the film is strained by +4.0% and +4.0% in the plane and −3.0% along its normal", "values": {"work_of_separation_J_per_m2": 3.47, "shortest_distance_across_A": 2.73, "contact_potential_eV": -1.5}, "standard_errors": {"work_of_separation_J_per_m2": 0.24, "contact_potential_eV": 0.45, "shortest_distance_across_A": 0.06}, "definitions": {"work_of_separation_J_per_m2": "The energy to part the interface into two relaxed slabs, with the film still strained.", "shortest_distance_across_A": "The shortest distance between an atom of the substrate and one of the film.", "contact_potential_eV": "The film's work function less the substrate's, on the bare faces that join.", "standard_errors": "Rough allowances for tied endings, a field in a slab, charge in r²SCAN's bands or a semimetal's gap on the k-mesh. They aren't statistical, and leave out the method's own error."}, "search": ["the learned potential PET-MAD, with D3's dispersion, relaxed 32 placings of 2 pairs of endings, and has a work of separation of 3.34 J/m² for this one", "Ta₂C ends, before relaxing and in one cell of its face, in Ta, C at 1.3 Å, Ta at 2.5 Å", "NdZn ends, before relaxing and in one cell of its face, in Zn, Nd at 1.1 Å, Zn at 2.1 Å", "the potential has no spin, and was given La in place of Nd"], "other_endings": ["in the same DFT with NdZn ending in Nd, Zn at 1.1 Å, Nd at 2.1 Å, which ranks 0.49 J/m² behind: contact potential −2.40 eV and work of separation 3.00 J/m², with a bare work function of 2.65 eV for NdZn and Zn–Ta nearest across (its joined cell's furthest atom, of Nd, moved 0.76 Å; less sure, for a slab that may have changed form)", "another pair of endings ties with the first, in this ranking or in the potential's alone, so its values could have come first"], "bonding": "shortest distance across 2.73 Å (Zn–Ta, the film's atom first); contacts within 1.17 times their covalent radii and 0.7 Å of both atoms' shortest: Zn–Ta 24.0 per nm² at 2.73–2.88 Å, Nd–Ta 12.0 per nm² at 3.40–3.41 Å", "structure": {"cell_A": [[0.0, 5.374, 0.0], [-4.654, -2.687, 0.0], [0.0, 0.0, 40.32]], "symbols": "Ta C Ta Ta C Ta Ta C Ta Ta C Ta Ta C Ta Ta C Ta Ta C Ta Ta C Ta Ta C Ta Nd Zn Nd Zn Nd Zn Nd Zn Nd Zn Nd Zn", "substrate_atoms": 27, "positions_from_the_learned_potential_A": [[-1.55, 0.9, 7.4], [-3.1, 0.0, 8.66], [-3.1, 1.8, 9.91], [-1.55, 0.9, 12.32], [-3.1, -0.0, 13.58], [-3.1, 1.79, 14.83], [-1.55, 0.9, 17.25], [-3.1, 0.0, 18.5], [-3.1, 1.8, 19.74], [-3.1, -1.79, 7.4], [-4.65, -2.68, 8.66], [-4.65, -0.89, 9.91], [-3.1, -1.79, 12.32], [0.0, 0.0, 13.58], [0.0, 1.79, 14.83], [-3.1, 3.58, 17.24], [-4.65, 2.68, 18.5], [-4.64, -0.9, 19.74], [-4.65, 0.9, 7.4], [-1.55, 2.69, 8.66], [-1.55, -0.89, 9.91], [0.0, 3.58, 12.32], [-1.55, 2.69, 13.58], [-1.55, 4.48, 14.83], [-4.65, 0.9, 17.24], [-1.54, 2.69, 18.5], [-1.56, 4.47, 19.74], [-3.11, 3.57, 32.92], [-1.56, 0.89, 32.14], [-0.01, 3.58, 30.99], [-3.11, -1.79, 29.95], [-1.56, 0.9, 28.96], [-0.01, 3.58, 27.83], [-3.11, -1.79, 26.81], [-1.56, 0.9, 25.82], [-0.02, 3.58, 24.87], [-3.1, -1.79, 22.01], [-1.56, 0.9, 22.72], [-0.0, 3.58, 21.82]], "relaxed_positions_A": [[-1.55, 0.9, 7.4], [-3.1, 0.0, 8.66], [-3.1, 1.8, 9.91], [-1.55, 0.9, 12.32], [-3.1, 0.0, 13.58], [-3.1, 1.79, 14.83], [-1.56, 0.9, 17.28], [-3.11, 0.01, 18.52], [-3.11, 1.81, 19.76], [-3.1, -1.79, 7.4], [-4.65, -2.68, 8.66], [-4.65, -0.89, 9.91], [-3.1, -1.79, 12.32], [0.0, 0.0, 13.58], [0.0, 1.79, 14.83], [-3.11, 3.59, 17.26], [-4.66, 2.68, 18.52], [-4.64, -0.9, 19.76], [-4.65, 0.9, 7.4], [-1.55, 2.69, 8.66], [-1.55, -0.89, 9.91], [0.0, 3.58, 12.32], [-1.55, 2.69, 13.58], [-1.55, 4.48, 14.83], [-4.66, 0.9, 17.27], [-1.55, 2.69, 18.52], [-1.57, 4.46, 19.75], [-3.09, 3.57, 32.83], [-1.54, 0.88, 32.05], [0.01, 3.57, 30.89], [-3.09, -1.8, 29.85], [-1.54, 0.89, 28.86], [0.01, 3.57, 27.74], [-3.09, -1.8, 26.71], [-1.55, 0.89, 25.8], [0.01, 3.58, 24.8], [-3.1, -1.79, 22.02], [-1.54, 0.9, 22.64], [0.0, 3.59, 21.82]], "largest_force_eV_per_A": 0.043}, "notes_on_the_results": {"warnings": ["The joined cell has rearranged, moving an atom of Zn in NdZn by 1.6 Å, and another search could end elsewhere.", "The crystals have begun to react or mix, and the values include that. These atoms have lost at least half of their shortest bonds to their own crystal, and are bonded to the other: 1 Zn of NdZn (from Nd to Ta)."]}, "run_times": ["structure search with the learned potential PET-MAD and D3 (39 atoms): 83 s on 16 vCPUs (AMD EPYC).", "r²SCAN+rVV10 relaxation of a slab in our DFT code, 5 runs (12 to 39 atoms): 41 to 92 s each on 16 vCPUs (AMD EPYC, Intel Xeon).", "r²SCAN+rVV10 single point of a slab in our DFT code, 5 runs (12 to 39 atoms): 20 to 274 s each on 16 vCPUs (AMD EPYC, Intel Xeon)."]}